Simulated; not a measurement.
{"formula": "Os", "space_group": "P6_3/mmc", "property": "sound speeds, the Debye temperature, and rough estimates of the thermal conductivity", "method": {"name": "Christoffel's equation for sound, starting from the crystal as relaxed in LAK", "program": "VASP 6.6.1", "run_in": "LAK", "by_quantity": ["Debye temperature, longitudinal speed of sound, transverse speed of sound: LAK, from the elastic constants"], "in_general": "The elastic constants, from strained cells in the ground state's own method, give the speeds and the Debye temperature. Cahill's model gives the conductivity of a glass, and Slack's formula a rough one for the crystal, with no scattering calculated and the anharmonicity guessed from Poisson's ratio. In our test on 51 measured crystals, with r²SCAN's elastic constants, Slack's was typically off by a factor of 2.6, either way. The ground state's own program gives the stresses. Our own scripts fit the elastic constants to them, and apply the published formulas."}, "values": {"longitudinal_sound_speed_of_a_polycrystal_in_km/s": 5.87, "shear_sound_speed_of_a_polycrystal_in_km/s": 3.49, "Debye_mean_of_the_sound_speeds_in_km/s": 3.86, "highest_sound_speed_in_any_direction_in_km/s": 6.16, "lowest_sound_speed_in_any_direction_in_km/s": 3.44, "acoustic_impedance_of_a_polycrystal_in_MRayl": 129.9, "Debye_temperature_from_the_elastic_constants_in_K": 474, "least_lattice_thermal_conductivity_at_300_K_by_Cahill's_model_in_W/(m_K)": 1.05, "lattice_thermal_conductivity_at_300_K_by_Slack's_formula_in_W/(m_K)": null}, "structure": {"cell": {"a": 2.757, "c": 4.337}, "sites": [["Os", "2c", "1/3", "2/3", 0.25]], "relaxed_in": "LAK", "starting_structure": "a measured one from the Crystallography Open Database"}, "notes_on_the_results": {"notes": ["Sound, from the elastic constants by VASP's LAK: in a polycrystal 5.87 km/s lengthwise and 3.49 in shear, from a bulk modulus of 403 GPa, a shear modulus of 269 GPa and a density of 22.14 g/cm³. Its acoustic impedance is 129.9 MRayl.", "The three waves' speeds in km/s are 5.79, 3.45 and 3.44 along a; 6.16, 3.45 and 3.45 along c. Over all directions they range from 3.44 to 6.16.", "Debye temperature: 474 K, from a mean speed of 3.86 km/s, which is over the single crystal's directions and weights the slowest waves most.", "Cahill's model gives 1.05 W/(m K) at 300 K for the conductivity that its lattice would have as a glass, which is roughly the least that it could have.", "In LAK it is a metal, whose electrons carry and scatter heat, so Slack's estimate is left out."]}, "run_times": {"this_calculation": ["The learned potential PET-OMat, finite-difference Hessian to precondition DFT's relaxation, 4 runs (2 atoms): 1 to 10 s each on 4 vCPUs (AMD EPYC), summing to 21 s.", "VASP, LAK relaxation in a fixed cell for the elastic constants, 2 runs (2 atoms, 17,100 k-points, 1 step): 84 s to 3.0 min each on 16 vCPUs (AMD EPYC).", "VASP, LAK relaxation in a fixed cell for the elastic constants, 2 runs (2 atoms, 17,100 k-points, 2 steps): 5.0 to 5.4 min each on 32 vCPUs (AMD EPYC).", "Together these used 6.8 vCPU-hours."]}}